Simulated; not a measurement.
{"material": "ZrO2 with Y on 3.12% of the cation sites and Nb on 3.12% of the cation sites, stress-free", "series": ["Fluorite oxides with 1 Y on cation sites and 1 Nb on cation sites, in a cell of 32 formula units, stress-free: the host changes", "ZrO2 with 1 X on cation sites and 1 Nb on cation sites, in a cell of 32 formula units, stress-free: the element X changes", "ZrO2 with 1 Y on cation sites and 1 X on cation sites, in a cell of 32 formula units, stress-free: the element X changes", "ZrO2 with n Y on cation sites and n Nb on cation sites, in a cell of 32 formula units, stress-free: the number n changes"], "method": "Plane-wave PAW DFT in our DFT code, with static nuclei, in a neutral periodic cell of 32 formula units, Zr30YNbO64. Structures were searched with the learned potential PET-MAD, which also proposed the steps, and relaxed on r²SCAN+rVV10's forces at the k-point (¼, ¼, ¼). Values in r²SCAN, PBEsol and LDA are each relaxed again in that functional, on its own lattice, and HSE06's are single points on the r²SCAN+rVV10 structures. Energies, gaps and charges are taken on four k-points that include Γ, after a search for lower electronic states, which also tries spin in the main method, and in the others if the gap is narrow. A gap is between the last filled and the first empty level there, a defect's included. The smooth cutoff is centred at 570 eV, or 510 eV in HSE06. The cell's edges are free and its angles held. The polar phase's long axis is a, its polar and spacer layers alternate along b, and its polar axis is c. Space groups are those of the pure oxides. The starting state was tested for a plateau by relaxing its atoms further, towards 0.001 eV/Å, and then its cell if they moved, and any fall of over 0.5 meV per formula unit was kept. The reversed states and any minimum on a route weren't tested so. The cations are in one fixed quasi-random arrangement. Coordinations are Hoppe's effective ones, with their weighted bond lengths. The dopants' and vacancies' sites aren't searched again in the reversed state, so it can differ in energy. Uniform reversal is a climbing elastic band on which the rows of anions along c are held in step, as is the ions' net shift along a and b. The atoms are otherwise free. A barrier is its top over the starting state. That top wasn't tested for a second unstable direction, so a lower way may lie beside it. The polarisation is half the charge that a reversal moves along c, by Berry phases. Those phases, and the images' and the reversed state's energies, are at (¼, ¼, ¼). The steepest slope is the field along c at which the band's own path would run downhill throughout. Nothing is relaxed in a field, so it only estimates the intrinsic coercive field. Real films switch by nuclei and moving walls, at lower fields. The free path holds no atoms, and its barrier depends on the cell's size. It was searched with PET-MAD, on which its way between the saddles rests. The other methods have only the saddle that is highest in the main one.", "known_errors": ["The checks against measurements give mean differences, for r²SCAN+rVV10 unless another method is named. Our marks were set beforehand. A value's is in brackets, and changes between compositions or stresses have to be within 50% of their size, with 80% going the right way.", "The polarisation by the tetragonal route, against spontaneous ones inferred from Y-doped HfO2 films: 12% off on 3 values (mark 20%). This met our marks.", "That polarisation, against √3 times the remanent one of (111) HfO2 films with Ce, Y or Zr: 2.1 times as large on 5 values (mark 20%); the changes are 46% off; 2 of 2 go the right way. This missed our marks. A remanent value counts only the part of a film that is polar and switches.", "The steepest slope of a uniform reversal's energy against its polarisation, on the route where it's least, against the coercive fields along c of (111) HfO2 films with Ce, Y or Zr: 7.7 times as large on 5 values (mark 50%). This missed our marks. Films switch by nuclei and moving walls.", "Barriers have no measured values. Other dopants weren't checked, nor the effects of vacancies or strain.", "VASP's r²SCAN+rVV10 differs by 4% on 22 barriers (of 74 meV per formula unit on average).", "In undoped crystals, on 24 barriers (of 106 meV per formula unit on average), the differences from the RPA are 5% for r²SCAN+rVV10, 7% for r²SCAN, 5% for PBEsol, 9% for LDA and 12% for HSE06.", "The free path is searched twice, the second time harder, and the lower sound one is kept. ", "Our DFT code warns that the Berry phases' mesh is coarse, but 2×2×4 k-points changed 15 polarisations by 0.3% at most.", "Another quasi-random arrangement of the dopants changed 48 uniform barriers by 11% on average, and 37 meV per formula unit at most."], "doubts": ["Some of these results are doubtful; see the notes after them."], "starting_state": {"r²SCAN+rVV10": {"a_b_c_A": [5.274, 5.065, 5.087], "volume_per_cation_site_A3": 33.98, "by_element": {"Y": {"coordination": 6.8, "bond_A": 2.262, "bader_charge_e": 2.25}, "Zr": {"coordination": 6.7, "bond_A": 2.146, "bader_charge_e": 2.69}, "Nb": {"coordination": 6.4, "bond_A": 2.043, "bader_charge_e": 2.88}, "O": {"coordination": 3.4, "bond_A": 2.143, "bader_charge_e": -1.34}}, "mean_anion_shifts_from_fluorite_A": {"tetragonal_along_a": 0.358, "polar_along_c": 0.286, "antipolar_along_c": 0.28}}, "gap_eV": {"r²SCAN+rVV10": 3.57, "HSE06": 4.66}}, "uniform_reversal": {"by the tetragonal structure": {"motion": "The threefold oxygens go back through their fluorite sites, and the same layers end polar.", "barrier_meV_per_formula_unit": {"r²SCAN+rVV10": 37.1, "r²SCAN": 35.4, "PBEsol": 37.1, "LDA": 35.3, "HSE06": 35.4}, "polarisation_uC_per_cm2": {"r²SCAN+rVV10": 53.3, "r²SCAN": 51.2, "PBEsol": 54.1, "LDA": 56.3}, "steepest_slope_as_a_field_there_and_back_MV_per_cm": {"r²SCAN+rVV10": [10.0, 10.0], "r²SCAN": [9.4, 9.3], "PBEsol": [9.9, 10.0], "LDA": [10.3, 10.5]}, "reversed_state's_energy_meV_per_formula_unit": {"r²SCAN+rVV10": -1.9, "r²SCAN": -1.9, "PBEsol": -1.7, "LDA": -1.6}, "r²SCAN+rVV10": {"tetragonal_minimum": "yes", "anions'_mean_travel_against_the_cations_A": 0.573, "effective_charge_of_an_anion_over_that_travel_e": -1.97, "images": {"charge_switched_uC_per_cm2": [0.0, 7.5, 14.6, 21.7, 28.3, 39.8, 53.4, 66.8, 78.1, 84.9, 92.0, 99.1, 106.6], "energy_meV_per_formula_unit": [0.0, 6.6, 20.8, 33.4, 37.1, 28.5, 20.0, 27.9, 35.8, 31.7, 18.9, 4.7, -1.9], "largest_force_left_eV_per_A": 0.05}}, "top": {"r²SCAN+rVV10": {"a_b_c_A": [5.25, 5.092, 5.099], "volume_per_cation_site_A3": 34.08, "by_element": {"Y": {"coordination": 7.2, "bond_A": 2.284, "bader_charge_e": 2.26}, "Zr": {"coordination": 6.3, "bond_A": 2.136, "bader_charge_e": 2.69}, "Nb": {"coordination": 5.0, "bond_A": 1.969, "bader_charge_e": 2.86}, "O": {"coordination": 3.1, "bond_A": 2.133, "bader_charge_e": -1.34}}, "mean_anion_shifts_from_fluorite_A": {"tetragonal_along_a": 0.308, "polar_along_c": 0.126, "antipolar_along_c": 0.095}}, "gap_eV": {"r²SCAN+rVV10": 3.76, "HSE06": 4.86}}}, "with the layers changing roles": {"motion": "The spacer layers turn polar as the polar ones turn into spacers. Halfway is the Pbcn structure, or the tetragonal one where the antipolar shift vanishes.", "barrier_meV_per_formula_unit": {"r²SCAN+rVV10": 103.6, "r²SCAN": 72.7, "PBEsol": 102.0, "HSE06": 52.0}, "HSE06_along_the_band": {"about": "The r²SCAN+rVV10 top is image 7, where the start is 0. HSE06 was run on each inner image whose r²SCAN+rVV10 energy over the start is positive and exceeds 80% of HSE06's at that top, and its highest counts as its top. Its own path wasn't relaxed.", "energy_by_image_meV_per_formula_unit": {"2": 28.9, "3": 48.8, "4": 51.1, "5": 39.1, "6": 38.7, "7": 37.5, "8": 52.0, "9": 50.6, "10": 30.3}}, "another_way": "In r²SCAN+rVV10 this band keeps an antipolar shift halfway, as the Pbcn structure does. A second band to the same state, begun by the tetragonal structure, has a barrier of 37.7 meV per formula unit. So this route's other values aren't for the lowest way to that state.", "polarisation_uC_per_cm2": {"r²SCAN+rVV10": 53.3, "r²SCAN": 51.2, "PBEsol": 54.1, "LDA": 56.2}, "steepest_slope_as_a_field_there_and_back_MV_per_cm": {"r²SCAN+rVV10": [15.5, 15.6], "r²SCAN": [12.3, 12.2], "PBEsol": [15.3, 15.7]}, "reversed_state's_energy_meV_per_formula_unit": {"r²SCAN+rVV10": 0.2, "r²SCAN": 0.3, "PBEsol": 0.1, "LDA": 0.0}, "no_field": "In LDA the band takes another way, or is too irregular for one.", "antipolar_shift_near_halfway_A": {"r²SCAN+rVV10": 0.35, "r²SCAN": 0.37, "PBEsol": 0.35, "LDA": 0.01}, "r²SCAN+rVV10": {"anions'_mean_travel_against_the_cations_A": 0.573, "effective_charge_of_an_anion_over_that_travel_e": -1.97, "images": {"charge_switched_uC_per_cm2": [0.0, 10.9, 23.2, 34.5, 44.6, 53.2, 53.8, 54.2, 61.5, 71.6, 83.0, 95.6, 106.6], "energy_meV_per_formula_unit": [0.0, 12.2, 46.7, 81.4, 99.9, 103.3, 103.4, 103.7, 100.5, 82.7, 47.8, 12.5, 0.2], "largest_force_left_eV_per_A": 0.03}}, "top": {"r²SCAN+rVV10": {"a_b_c_A": [5.669, 5.005, 5.204], "volume_per_cation_site_A3": 36.91, "by_element": {"Y": {"coordination": 5.8, "bond_A": 2.227, "bader_charge_e": 2.26}, "Zr": {"coordination": 5.7, "bond_A": 2.095, "bader_charge_e": 2.7}, "Nb": {"coordination": 5.6, "bond_A": 1.983, "bader_charge_e": 2.9}, "O": {"coordination": 2.8, "bond_A": 2.093, "bader_charge_e": -1.35}}, "mean_anion_shifts_from_fluorite_A": {"tetragonal_along_a": 0.551, "polar_along_c": -0.006, "antipolar_along_c": 0.355}}, "gap_eV": {"r²SCAN+rVV10": 4.11, "HSE06": 5.22}}}, "across the cation planes": {"motion": "The threefold oxygens go on through a plane of cations, by the Pbcm structure. That moves charge the opposite way to the other two routes.", "barrier_meV_per_formula_unit": {"r²SCAN+rVV10": 128.0, "r²SCAN": 141.0, "PBEsol": 133.1, "LDA": 129.5, "HSE06": 161.7}, "polarisation_uC_per_cm2": {"r²SCAN+rVV10": 66.7, "r²SCAN": 68.2, "PBEsol": 66.4, "LDA": 66.2}, "steepest_slope_as_a_field_there_and_back_MV_per_cm": {"r²SCAN+rVV10": [13.7, 13.8], "r²SCAN": [14.6, 14.7], "PBEsol": [14.5, 14.7], "LDA": [14.5, 14.7]}, "reversed_state's_energy_meV_per_formula_unit": {"r²SCAN+rVV10": 0.2, "r²SCAN": 0.3, "PBEsol": 0.2, "LDA": 0.1}, "r²SCAN+rVV10": {"anions'_mean_travel_against_the_cations_A": 0.699, "effective_charge_of_an_anion_over_that_travel_e": -2.02, "images": {"charge_switched_uC_per_cm2": [0.0, 8.6, 19.1, 32.8, 49.0, 66.9, 84.7, 100.7, 114.1, 124.7, 133.3], "energy_meV_per_formula_unit": [0.0, 7.8, 32.2, 71.5, 111.1, 127.9, 110.9, 71.5, 32.5, 8.0, 0.2], "largest_force_left_eV_per_A": 0.05}}, "top": {"r²SCAN+rVV10": {"a_b_c_A": [5.299, 5.011, 4.989], "volume_per_cation_site_A3": 33.12, "by_element": {"Y": {"coordination": 6.6, "bond_A": 2.269, "bader_charge_e": 2.24}, "Zr": {"coordination": 6.1, "bond_A": 2.128, "bader_charge_e": 2.68}, "Nb": {"coordination": 5.7, "bond_A": 2.002, "bader_charge_e": 2.86}, "O": {"coordination": 3.0, "bond_A": 2.112, "bader_charge_e": -1.33}}, "mean_anion_shifts_from_fluorite_A": {"tetragonal_along_a": 0.372, "polar_along_c": 0.625, "antipolar_along_c": 0.624}}, "gap_eV": {"r²SCAN+rVV10": 3.76, "HSE06": 4.81}}}}, "easiest_uniform_route": {"r²SCAN+rVV10": "by the tetragonal structure or with the layers changing roles (within 2 meV)", "note": "r²SCAN+rVV10 counts the second band with the layers changing roles. The other methods have only the first bands."}, "lowest_free_path_found": {"search": "PET-MAD relaxed 14 paths, towards 3 reversed states. The one that was kept, by its r²SCAN+rVV10 top, began as the route by the tetragonal structure, taken as a moving front. It has 2 high summits in PET-MAD, of which r²SCAN+rVV10 refined 2. No path began from the second, lower band with the layers changing roles, which might have led to a lower one.", "barrier_meV_per_formula_unit": {"r²SCAN+rVV10": 32.5, "r²SCAN": 31.8, "PBEsol": 31.9, "LDA": 27.9, "HSE06": 31.7}, "r²SCAN+rVV10": {"barrier_eV_per_cell": 1.04, "barrier_over_the_lowest_uniform_one": 0.88, "rows_of_oxygen_at_the_top": {"under a fifth of the way": 2, "on their way": 6, "over four fifths of the way": 0}}, "top": {"r²SCAN+rVV10": {"a_b_c_A": [5.242, 5.092, 5.097], "volume_per_cation_site_A3": 34.01, "by_element": {"Y": {"coordination": 7.5, "bond_A": 2.297, "bader_charge_e": 2.26}, "Zr": {"coordination": 6.4, "bond_A": 2.141, "bader_charge_e": 2.69}, "Nb": {"coordination": 5.4, "bond_A": 1.99, "bader_charge_e": 2.87}, "O": {"coordination": 3.2, "bond_A": 2.138, "bader_charge_e": -1.34}}, "mean_anion_shifts_from_fluorite_A": {"tetragonal_along_a": 0.303, "polar_along_c": 0.124, "antipolar_along_c": 0.092}}, "gap_eV": {"r²SCAN+rVV10": 3.82, "HSE06": 4.92}}}, "changes": {"from": "ZrO2, stress-free", "the barrier to uniform reversal by the tetragonal structure, in meV per formula unit": {"r²SCAN+rVV10": -5.1, "r²SCAN": -5.4, "PBEsol": -4.4, "LDA": -3.7, "HSE06": -5.7, "methods_agree_on_the_sign": "yes"}, "the barrier to uniform reversal with the layers changing roles, in meV per formula unit": {"r²SCAN+rVV10": -5.5, "r²SCAN": -6.5, "PBEsol": -6.0, "HSE06": -7.5, "methods_agree_on_the_sign": "yes among these, but there is no value in LDA", "note": "The other case's record lists a doubt on this."}, "the barrier to uniform reversal across the cation planes, in meV per formula unit": {"r²SCAN+rVV10": -1.1, "r²SCAN": -1.4, "PBEsol": -1.7, "LDA": -1.2, "HSE06": -2.1, "methods_agree_on_the_sign": "too close to tell"}, "the barrier on the lowest free path found, in meV per formula unit": {"r²SCAN+rVV10": -9.7, "r²SCAN": -9.0, "PBEsol": -9.7, "LDA": -10.4, "HSE06": -9.2, "methods_agree_on_the_sign": "yes", "note": "The two paths differ in kind, as only one has its rows in step at its top."}, "the polarisation that reverses by the tetragonal structure, in μC/cm²": {"r²SCAN+rVV10": -0.4, "r²SCAN": -0.5, "PBEsol": -0.4, "LDA": -0.1, "methods_agree_on_the_sign": "too close to tell"}, "the polarisation that reverses across the cation planes, in μC/cm²": {"r²SCAN+rVV10": 0.2, "r²SCAN": 0.4, "PBEsol": 0.2, "LDA": 0.1, "methods_agree_on_the_sign": "too close to tell"}}, "r²SCAN+rVV10_structure_at_the_top_by_the_tetragonal_structure": {"cell_A": [[10.501, 0.0, 0.0], [0.0, 10.185, 0.0], [0.0, 0.0, 10.198]], "fractional_positions": {"Y": "0.0038 0.0009 0.0148", "Zr": "0.0082 0.0054 0.5114; 0.9917 0.2484 0.2606; 0.9968 0.2469 0.7608; 0.0026 0.5019 0.0110; 0.0049 0.5058 0.5127; 0.9928 0.7492 0.2634; 0.9945 0.7490 0.7637; 0.2426 0.0043 0.2593; 0.2426 0.0014 0.7596; 0.2548 0.2426 0.0049; 0.2586 0.2462 0.5107; 0.2430 0.5023 0.7605; 0.2585 0.7498 0.0111; 0.2563 0.7452 0.5093; 0.5053 0.0029 0.0114; 0.5078 0.0008 0.5095; 0.4955 0.2457 0.2623; 0.4941 0.2449 0.7610; 0.5082 0.5055 0.0076; 0.5096 0.4993 0.5110; 0.4964 0.7478 0.2573; 0.4916 0.7459 0.7578; 0.7437 0.0076 0.2592; 0.7453 0.0008 0.7634; 0.7566 0.2468 0.0095; 0.7589 0.2465 0.5138; 0.7422 0.5052 0.2606; 0.7444 0.5035 0.7609; 0.7581 0.7499 0.0094; 0.7560 0.7492 0.5116", "Nb": "0.2416 0.5023 0.2571", "O": "0.1456 0.1364 0.1425; 0.1042 0.1394 0.3905; 0.1488 0.1294 0.6359; 0.1129 0.1397 0.8849; 0.0849 0.3927 0.1601; 0.1709 0.3961 0.3984; 0.0922 0.3829 0.6471; 0.1607 0.3908 0.9060; 0.1540 0.6246 0.1443; 0.1021 0.6366 0.3919; 0.1469 0.6313 0.6408; 0.1017 0.6344 0.8948; 0.1019 0.8757 0.1618; 0.1666 0.8950 0.4131; 0.0865 0.8883 0.6577; 0.1620 0.8827 0.9013; 0.3939 0.1258 0.1356; 0.3551 0.1124 0.3885; 0.3977 0.1169 0.6367; 0.3561 0.1129 0.8874; 0.3284 0.3700 0.1644; 0.4170 0.3530 0.4142; 0.3386 0.3596 0.6607; 0.4118 0.3574 0.9127; 0.3972 0.6198 0.1352; 0.3457 0.6075 0.3792; 0.3965 0.6166 0.6317; 0.3534 0.6159 0.8854; 0.3462 0.8683 0.1549; 0.4150 0.8512 0.4114; 0.3369 0.8585 0.6581; 0.4121 0.8578 0.9087; 0.6423 0.1354 0.1386; 0.6046 0.1315 0.3879; 0.6479 0.1307 0.6389; 0.6031 0.1341 0.8901; 0.5812 0.3926 0.1601; 0.6652 0.3872 0.4069; 0.5897 0.3863 0.6576; 0.6614 0.3909 0.9080; 0.6471 0.6347 0.1378; 0.5997 0.6308 0.3874; 0.6467 0.6309 0.6375; 0.6039 0.6355 0.8870; 0.5920 0.8900 0.1572; 0.6628 0.8882 0.4052; 0.5881 0.8863 0.6560; 0.6581 0.8914 0.9089; 0.8865 0.1271 0.1443; 0.8543 0.1159 0.3924; 0.8992 0.1197 0.6393; 0.8521 0.1215 0.8852; 0.8364 0.3701 0.1520; 0.9155 0.3622 0.4077; 0.8406 0.3646 0.6560; 0.9126 0.3606 0.9056; 0.8988 0.6227 0.1393; 0.8510 0.6170 0.3906; 0.8974 0.6185 0.6410; 0.8519 0.6123 0.8925; 0.8427 0.8674 0.1558; 0.9141 0.8611 0.4090; 0.8377 0.8639 0.6537; 0.8998 0.8573 0.8982"}}, "notes_on_the_results": {"doubts": ["In LDA the band with the layers changing roles settled on another way than in r²SCAN+rVV10, so its top (35.2 meV per formula unit) isn't counted as this route's barrier.", "In r²SCAN+rVV10 the band with the layers changing roles turns sharply at its highest image, which thus wasn't climbing when the band ended. So that barrier is only that image's height, and may be no saddle's."]}, "run_times": ["tighter r²SCAN+rVV10 relaxations of the phases in our DFT code, 12 runs (96 atoms): 46 to 425 s each on 8 vCPUs (AMD EPYC, Intel Xeon).", "one route's r²SCAN+rVV10 relaxations and elastic bands in our DFT code, with starts and steps from PET-MAD, 4 runs (96 atoms): 671 to 1,133 s each on 8 vCPUs (AMD EPYC, Intel Xeon).", "a search for paths with PET-MAD, and its r²SCAN+rVV10 saddles in our DFT code, 2 runs (96 atoms): 722 to 1,763 s each on 16 vCPUs (AMD EPYC).", "r²SCAN+rVV10 single points in our DFT code, with a search for lower electronic states and Bader charges (96 atoms): 720 s on 16 vCPUs (AMD EPYC).", "the phases, bands and saddle relaxed again in r²SCAN, in our DFT code, with steps from PET-MAD (96 atoms): 1,952 s on 8 vCPUs (AMD EPYC).", "tighter r²SCAN relaxations of the phases in our DFT code (96 atoms): 501 s on 8 vCPUs (Intel Xeon).", "r²SCAN single points in our DFT code, with a search for lower electronic states (96 atoms): 390 s on 16 vCPUs (AMD EPYC).", "the phases, bands and saddle relaxed again in PBEsol, in our DFT code, with steps from PET-MAD (96 atoms): 1,178 s on 8 vCPUs (AMD EPYC).", "tighter PBEsol relaxations of the phases in our DFT code (96 atoms): 109 s on 8 vCPUs (AMD EPYC).", "PBEsol single points in our DFT code, with a search for lower electronic states (96 atoms): 104 s on 16 vCPUs (AMD EPYC).", "the phases, bands and saddle relaxed again in LDA, in our DFT code, with steps from PET-MAD (96 atoms): 2,616 s on 8 vCPUs (AMD EPYC).", "tighter LDA relaxations of the phases in our DFT code (96 atoms): 125 s on 8 vCPUs (AMD EPYC).", "LDA single points in our DFT code, with a search for lower electronic states (96 atoms): 82 s on 16 vCPUs (AMD EPYC).", "HSE06 single points in our DFT code, with a search for lower electronic states (96 atoms): 61 s on one H200.", "r²SCAN+rVV10 single points in our DFT code, with a search for lower electronic states and Berry phases (96 atoms): 1,212 s on 16 vCPUs (AMD EPYC).", "r²SCAN single points in our DFT code, with a search for lower electronic states and Berry phases (96 atoms): 991 s on 16 vCPUs (AMD EPYC).", "PBEsol single points in our DFT code, with a search for lower electronic states and Berry phases (96 atoms): 259 s on 16 vCPUs (AMD EPYC).", "LDA single points in our DFT code, with a search for lower electronic states and Berry phases (96 atoms): 297 s on 16 vCPUs (AMD EPYC).", "r²SCAN+rVV10 single points in our DFT code, with a search for lower electronic states, 3 runs (96 atoms): 109 to 157 s each on 16 vCPUs (AMD EPYC, Intel Xeon).", "HSE06 single points in our DFT code, with a search for lower electronic states (96 atoms): 63 s on one H100."]}